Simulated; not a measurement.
{"formula": "ScInSnI6", "space_group": "P312", "property": "Bader charges", "method": {"name": "r²SCAN+rVV10, with Bader's analysis of the density", "program": "our DFT code", "known_error": "In our tests on over 100 crystals, our DFT code's and VASP's mean charges of an element differed by 0.01 e in the median, and by about 0.3 e at most, in perchlorates, where our DFT code's match a calculation with all the electrons."}, "notes": ["A Bader charge is not an oxidation state: in a salt it's usually smaller, and in an alloy it also counts how the atoms share the space.", "Our own script averages the atoms' charges, and gives any maximum of the density on a bond between two like atoms of a non-metal or metalloid to those atoms.", "The values leave out spin–orbit coupling.", "The remaining notes are on the crystal's structure and ground state.", "The gap of a halide in r²SCAN+rVV10 is typically 25 to 35% too narrow, by our tests.", "With spin–orbit coupling a gap in r²SCAN+rVV10 is usually too narrow, so it needn't be nearer the real one than the gap without."], "structure": {"cell": {"a": 7.764, "c": 7.182}, "sites": [["Sc", "1a", 0, 0, 0], ["In", "1d", "1/3", "2/3", 0.5], ["Sn", "1e", "2/3", "1/3", 0], ["I", "6l", 0.3093, 0.0162, 0.2378]], "relaxed_in": "r²SCAN+rVV10", "starting_structure": "a calculated one from the Alexandria database"}, "values": {"mean_charges_e": {"Sc": 1.79, "In": 0.68, "Sn": 1.0, "I": -0.58}, "mean_basin_volumes_Å3": {"Sc": 11.6, "In": 31.4, "Sn": 24.7, "I": 50.1}}, "ground_state": {"method": "r²SCAN+rVV10", "program": "our DFT code", "energy_above_hull_meV_per_atom": 40, "magnetic_order": "none"}, "run_times": {"this_property": ["Our DFT code, r²SCAN+rVV10 single point with Bader charges (9 atoms, 150 k-points): 67 s on 4 vCPUs (Intel Xeon)."]}}